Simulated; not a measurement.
{"formula": "Ca3Al2P4", "space_group": "C2/c", "property": "point defect", "of": {"defect": "interstitial H"}, "method": {"name": "r²SCAN supercell at one k-point, searched from several starting structures in PBEsol, corrected for its size, and set against HSE06's band edges", "program": "VASP 6.6.1, with our DFT code for the band edges and the permittivity, and pydefect 0.10.1 for the correction", "known_error": "Hydrogen's levels were 0.07 eV from measured ones on average in eight semiconductors; formation energies were 0.5 eV off for Schottky and Frenkel pairs, nearly all in halides, and a like calculation of neutral oxygen vacancies was 0.8 eV off."}, "notes": ["Charges from +1 to −1 were calculated, in a supercell of 54 atoms whose images lie 9.8 Å apart. There, at one mean-value k-point, away from Γ, VASP relaxed twelve defect structures with PBEsol, and then, with r²SCAN, the best at each charge that the defect held. A relaxation stops, often at its first step in the second functional, once it is predicted to gain under 4 meV more in the first or 8 meV in the second, and that gain is counted. One that runs out of steps may have up to 50 meV left. The size correction (after Kumagai and Oba) uses a static permittivity of 14 to 22 by axis.", "H₂ is taken as no richer than at 1000 K and 1 bar, and all else is at 0 K.", "Only its likeliest places were calculated, so a lower one may have been missed. Only the nearest neighbours are listed, so longer bonds may be left out.", "The remaining notes are on the crystal's structure and ground state.", "The gap in r²SCAN is typically 20 to 30% too narrow, by our tests."], "values": {"host_band_gap_eV": 1.93, "stable_charges": [1, -1], "transition_levels": [{"charges": "+1/-1", "above_valence_band_eV": 1.15, "below_conduction_band_eV": 0.78}], "formation_energy_with_fermi_level_at_valence_band_top_eV": {"+1": 0.57, "-1": 2.86}, "formation_energy_with_fermi_level_in_mid_gap_eV": 1.53, "growth_for_these_energies": {"favours_the_defect": "most", "chemical_potentials_from_elements_at_0_K_eV": {"H": -0.71}, "in_equilibrium_with": ["H₂ gas at 1000 K and 1 bar"]}}, "structure": {"cell": {"a": 12.631, "b": 9.821, "c": 6.46, "beta": 90.39}, "sites": [["Ca", "4e", 0, 0.0986, 0.25], ["Ca", "8f", 0.1206, 0.3708, 0.972], ["Al", "8f", 0.2037, 0.124, 0.5892], ["P", "8f", 0.1136, 0.3281, 0.4765], ["P", "8f", 0.1558, 0.0859, 0.9359]], "relaxed_in": "r²SCAN", "starting_structure": "a calculated one from the Materials Project"}, "ground_state": {"method": "r²SCAN", "program": "our DFT code", "energy_above_hull_meV_per_atom": 0, "magnetic_order": "none"}, "notes_on_the_results": {"notes": ["Aligned by the mean electrostatic potential, HSE06's valence-band top lies 0.26 eV below r²SCAN's, and its conduction-band bottom 0.11 eV above r²SCAN's, whose gap is 1.56 eV with the supercell's settings. Unless it is said below, a deep level stays put while those edges move, so its depth changes by that edge's shift.", "The level (+1/−1) takes more than one electron at once (negative U), and there the charge 0 lies 0.46 eV higher with its electron self-trapped (and its self-interaction taken out).", "At a charge of +1, it has 1 P at 1.45 Å. At a charge of −1, it has 1 Al at 1.75 Å and 2 Ca at 2.04 to 2.19 Å.", "The following capture's numbers are only for information, and aren't settled, since one of its two states is never stable. At a charge of 0 the defect can capture a hole from the valence-band top, which frees 1.61 eV. The atoms then move, by 2.3 amu^½ Å in mass-weighted distance, and give 0.77 eV to phonons, so the emission peaks at 0.84 eV. Of that relaxation, 0.10 eV is the correction for the cell's size, mostly for the ions' polarisation beyond it. The motion and its forces are only those within the cell. By the forces that set off that motion, the phonons' mean energy is 120 meV, and so the Huang–Rhys factor is 6.4. That makes the band 0.71 eV wide at half its height in the cold, and 0.72 eV at 300 K. The two states' parabolas cross 0.23 eV up, which is the classical barrier to capture without light. Any error in HSE06's gap passes into these energies. This capture is at the level (+1/0), 1.61 eV above the valence-band top and 0.32 eV below the conduction-band bottom. That isn't among the levels above, since the state at a charge of 0 misses being stable by 0.46 eV where it comes nearest. In that state the electron traps itself. 27% of its orbital is on one P, with 17% on one H and 22% in all on three Ca nearby. The P's bond to H, of 1.45 Å, lengthens by 0.25 Å, its 2 bonds to Al, of 2.41 Å, shorten by between 0.00 and 0.05 Å, and its 4 bonds to Ca, of 2.96 to 3.06 Å, shorten by between 0.05 and 0.16 Å.", "With the Fermi level at the valence-band top, the formation energy is 2.18 eV at a charge of 0. By these runs that charge is never stable."]}, "run_times": {"this_property": ["Our DFT code, r²SCAN single point (18 atoms, 24 k-points): 9 s on 4 vCPUs (Intel Xeon Platinum 8375C).", "Our DFT code, HSE06 single point with band energies (18 atoms, 36 k-points, bands at 1 k-point): 3.3 min on 16 vCPUs (AMD EPYC).", "Our DFT code, r²SCAN single point with band energies (18 atoms, 50 k-points, bands at 4 k-points): 17 s on 4 vCPUs (Intel Xeon 6975P-C).", "Our DFT code, r²SCAN DFPT Γ-point phonons, permittivity and Born charges with their ground state (18 atoms, 48 k-points, further k-points of its own for the field's response): 5.5 min on 4 vCPUs (Intel Xeon 6975P-C).", "pydefect, finite-size charge corrections, 19 runs: 2 to 6 s each on 4 vCPUs (AMD EPYC), summing to 60 s.", "Its runs, timed or not, include those on the perfect crystal, and any on an element, but not those behind its hull of competing phases."]}}